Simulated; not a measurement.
{"formula": "K5OIBr2", "space_group": "Immm", "property": "band gap", "method": {"name": "HSE06, without phonons or spin–orbit coupling, but for the values that name the coupling", "program": "dft", "known_error": "In our tests on 150 semiconductors to which it gave 1 to 4 eV, HSE06 missed the measured gap by 0.3 eV on average, and was up to about 1 eV too narrow in ionic ones."}, "notes": ["The change that spin–orbit coupling makes to the gap is from HSE06 made self-consistent with it."], "structure": {"cell": {"a": 5.093, "b": 7.579, "c": 15.389}, "sites": [["K", "2a", 0, 0, 0], ["K", "8l", 0, 0.269, 0.3776], ["O", "2b", 0, 0.5, 0.5], ["I", "2d", 0.5, 0, 0.5], ["Br", "4i", 0, 0, 0.2117]], "relaxed_in": "r²SCAN+rVV10", "starting_structure": "a calculated one from the Alexandria database"}, "values": {"band_gap_eV": 2.54, "gap_type": "direct", "valence_top_at": "Γ", "conduction_bottom_at": "Γ", "least_direct_gap_eV": 2.54, "band_gap_with_spin_orbit_eV": 2.54, "least_direct_gap_with_spin_orbit_eV": 2.54}, "ground_state": {"method": "r²SCAN+rVV10", "program": "dft", "energy_above_hull_meV_per_atom": 6, "band_gap_eV": 1.68, "band_gap_with_spin_orbit_eV": 1.68, "magnetic_order": "none"}, "run_times": {"this_property": ["HSE06 single point with band energies (9 atoms, 45 k-points, bands at 2 k-points): 21 s on 16 vCPUs (Intel Xeon).", "HSE06 single point (9 atoms, 16 k-points): 4 s on 16 vCPUs (AMD EPYC).", "HSE06+SOC single point (9 atoms, 16 k-points): 34 s on 16 vCPUs (Intel Xeon).", "Together these used 16 vCPU-minutes."]}}